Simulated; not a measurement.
{"formula": "Ga2GeTe", "space_group": "I-42d", "property": "point defect", "of": {"defect": "Mg on Ga's site"}, "method": {"name": "HSE06 supercell at one k-point, with the atoms held where r²SCAN+rVV10 left them after a search in PBEsol, and corrected for its size", "program": "VASP 6.6.1, with our DFT code for the band gap and the permittivities, our DFT code for the step to the valence-band top, and pydefect 0.10.1 for the correction", "known_error": "Only two deep acceptors' levels were checked, which were 0.06 and 0.13 eV deeper than measured. Any check of this hybrid's levels against measurement, here or in the notes, used r²SCAN's step from the supercell's highest filled level to the valence-band top. None was repeated with the hybrid's own step, which is used here. That step is calculated in our DFT code, and is taken to be the same in VASP."}, "notes": ["Charges from +1 to −1 were calculated, in a supercell of 48 atoms whose images lie 11.1 Å apart. There, at one mean-value k-point, away from Γ, VASP relaxed seven defect structures with PBEsol, and then, with r²SCAN+rVV10, the best at each charge that the defect held. A relaxation stops, often at its first step in the second functional, once it is predicted to gain under 4 meV more in the first or 8 meV in the second, and that gain is counted. One that runs out of steps may have up to 50 meV left. The size correction (after Kumagai and Oba) uses a static permittivity of 15.7 to 16.3 by axis.", "Only the nearest neighbours are listed, so longer bonds may be left out.", "The remaining notes are on the crystal's structure and ground state.", "Without spin–orbit coupling, a narrow gap in r²SCAN+rVV10 of a compound of Sb, Te, Hg or Tl can be too wide as well as too narrow.", "With spin–orbit coupling a gap in r²SCAN+rVV10 is usually too narrow, so it needn't be nearer the real one than the gap without."], "caution": "Some of these results are doubtful; see the notes after them.", "structure": {"cell": {"a": 5.934, "c": 11.879}, "sites": [["Ga", "8d", 0.2056, 0.25, 0.125], ["Ge", "4a", 0, 0, 0], ["Te", "4b", 0, 0, 0.5]], "relaxed_in": "r²SCAN+rVV10", "starting_structure": "a calculated one from the Alexandria database"}, "values": {"host_band_gap_eV": 1.13, "stable_charges": [0, -1], "transition_levels": [{"charges": "0/-1", "above_valence_band_eV": null, "below_conduction_band_eV": null}]}, "ground_state": {"method": "r²SCAN+rVV10", "program": "our DFT code", "energy_above_hull_meV_per_atom": 0, "magnetic_order": "none"}, "notes_on_the_results": {"notes": ["VASP then ran HSE06 on three of the defect's structures and on the perfect cell, with the atoms held. Those are the states that were stable in r²SCAN or might become so, and the hybrid hasn't tested any other charge. The valence-band top is the perfect cell's highest level, moved by HSE06's own step from its k-point to the true top, and the gap of 1.1 eV is HSE06's by our DFT code. These values leave out spin–orbit coupling, which narrows the ground state's gap by 0.17 eV. The step from the perfect cell's highest filled level to the valence-band top is 0.43 eV, by two HSE06 runs in our DFT code on r²SCAN+rVV10's structures: the perfect supercell at its one k-point, and the crystal's own cell on a k-mesh. Having only one k-point shifts that level, usually downwards through the exact exchange, and counting the step from it cancels that error.", "A carrier is widely spread in the hybrid. In so small a cell its exchange with itself and the size correction then make its level too deep, so that isn't settled. In our tests such acceptors came out 0.15 to 0.35 eV deeper than measured.", "As the Fermi level rises through the gap, the defect's charge goes from 0 to −1. (0/−1) isn't settled, and came out 0.15 eV above the valence-band top and 0.98 eV below the conduction-band bottom. No positive state was found to be stable in the gap (though the crossing (+1/0) lies only 0.23 eV inside the valence band).", "Counting from the valence-band top, the study from r²SCAN+rVV10's energies, in the same gap, has (0/−1) shallow, about 0.015 eV from the valence-band top by a hydrogen-like model.", "At a charge of −1, it has 2 Ge at 2.53 Å and 2 Te at 2.76 Å, where Ga had 2 Ge at 2.43 Å and 2 Te at 2.73 Å. At a charge of 0, with one unpaired electron and 34% of the atoms' spin on one Ge, it has 2 Ge at 2.55 to 2.63 Å and 2 Te at 2.77 Å, where Ga had 2 Ge at 2.43 Å and 2 Te at 2.73 Å.", "At a charge of 0 a carrier has a wide orbital, which in so small a cell gains up to 0.10 eV too much by exchange with itself, so it may be bound that much less."]}, "run_times": {"this_property": ["Our DFT code, r²SCAN single point, 2 runs (8 atoms): 12 s (75 k-points) and 16 s (200 k-points) on 4 vCPUs (Intel Xeon).", "Our DFT code, r²SCAN single point with band energies, 3 runs (8 atoms): from 6 s (5×5×5 k-mesh, bands at 4 k-points) to 23 s (147 k-points, bands at 3 k-points) on 4 vCPUs, summing to 51 s.", "Our DFT code, HSE06 single point with band energies (8 atoms, 75 k-points, bands at 3 k-points): 58 s on 16 vCPUs (AMD EPYC).", "Our DFT code, r²SCAN DFPT Γ-point phonons, permittivity and Born charges with their ground state (8 atoms, 200 k-points, further k-points of its own for the field's response): 3.3 min on 4 vCPUs (AMD EPYC 9R45).", "pydefect, finite-size charge corrections, 8 runs: 2 to 3 s each on 4 vCPUs, summing to 19 s.", "Our DFT code, HSE06 single point of the perfect supercell for the step to the valence-band top (48 atoms, 1 k-point): 27 s on 16 vCPUs (Intel Xeon).", "Our DFT code, HSE06 single point with band edges for the step to the valence-band top (8 atoms, 125 k-points): 24 s on 16 vCPUs (Intel Xeon).", "Its runs, timed or not, include those on the perfect crystal, and the semilocal search for the defect's structures."]}}